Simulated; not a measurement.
{"formula": "Ga4GeS4", "space_group": "Pa-3", "property": "orbital make-up of the electronic states", "method": {"name": "r²SCAN, with Löwdin's projections of the states", "program": "our DFT code", "known_error": "In our tests on 61 crystals, our DFT code and VASP agreed within 0.05 eV on a centre and 1 point on a share nine times in ten, but another choice of orbitals often changes a share by 10 to 60% of itself, and typically moves a centre by 0.1 eV, or by 0.3 for an early metal's d and 0.7 for a metal's p."}, "notes": ["Our DFT code projects the states on free atoms' orbitals, made orthogonal by Löwdin's method, and our own script averages over energy, so counts and shares are approximate.", "A shell's centre is the mean energy of the middle 80% of its filled states, over all its element's atoms, and its marks are the means around their 10% and 90% points. Its count includes its share of the bonds, so a formally empty shell has one too.", "Energies are from the valence-band top, and states are counted down to −17 eV. A shell may have gaps between its marks, so its centre is a mean and needn't be a level. Weight in a distant band can pull a mark far out, and the centre too.", "The shares of the highest filled and the lowest empty state are means over any states that are degenerate with them. Those within 0.3 eV can differ, since a flatter band nearby can outweigh that state.", "The rest of the states lies in shells that aren't named, such as most elements' outer s, or in no orbital, as between the atoms.", "The remaining notes are on the crystal's structure and ground state.", "The gap in r²SCAN is typically 20 to 30% too narrow, by our tests."], "structure": {"cell": {"a": 11.522}, "sites": [["Ga", "8c", 0.2218, 0.2218, 0.2218], ["Ga", "24d", 0.0387, 0.5661, 0.723], ["Ge", "8c", 0.0997, 0.0997, 0.0997], ["S", "8c", 0.4182, 0.4182, 0.4182], ["S", "24d", 0.084, 0.7475, 0.1618]], "relaxed_in": "r²SCAN", "starting_structure": "a calculated one from the Materials Project"}, "values": {"filled_shells": {"Ga 4s": {"electrons_per_atom": 1.0, "centre_eV": -6.4, "lower_mark_eV": -12.6, "upper_mark_eV": -2.1}, "Ga 4p": {"electrons_per_atom": 1.7, "centre_eV": null, "lower_mark_eV": null, "upper_mark_eV": -1.0}, "Ge 4s": {"electrons_per_atom": 1.2, "centre_eV": -7.96, "lower_mark_eV": -8.9, "upper_mark_eV": -4.3}, "Ge 4p": {"electrons_per_atom": 2.9, "centre_eV": -1.89, "lower_mark_eV": -5.8, "upper_mark_eV": -0.5}, "S 3p": {"electrons_per_atom": 4.5, "centre_eV": -2.78, "lower_mark_eV": -6.0, "upper_mark_eV": -0.8}}, "shares_within_0.3_eV_of_the_valence_band_top_percent": {"S 3p": 62, "Ge 4p": 20, "Ga 4p": 12, "Ga 4s": 4, "the rest": 2}, "shares_within_0.3_eV_of_the_conduction_band_bottom_percent": {"Ga 4s": 36, "S 3p": 20, "Ga 4p": 20, "Ge 4s": 7, "Ge 4p": 5, "the rest": 13}, "shares_of_the_highest_filled_state_percent": {"S 3p": 64, "Ge 4p": 20, "Ga 4p": 11, "Ga 4s": 3, "the rest": 2}, "shares_of_the_lowest_empty_state_percent": {"Ga 4s": 51, "Ge 4s": 13, "S 3p": 12, "Ga 4p": 7, "Ge 4p": 1, "the rest": 16}}, "ground_state": {"method": "r²SCAN", "program": "our DFT code", "energy_above_hull_meV_per_atom": 8, "magnetic_order": "none"}, "notes_on_the_results": {"notes": ["Part of Ga 4p lies far down, among the s bands, which pull its lower mark down to −13.0 eV, and can pull its centre too, which comes out at −5.04 eV, so neither is given as a value."]}, "run_times": {"this_property": ["Our DFT code, r²SCAN single point with density of states (72 atoms, 3×3×3 k-mesh, 5×5×5 k-mesh for the density of states): 3.6 min on 16 vCPUs (Intel Xeon)."]}}